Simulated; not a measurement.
{"material": "A free film of monoclinic (P2₁/c) Hf0.5Zr0.5O2 with (001) faces, 3 layers of cations thick, at its crystal's own lattice, bare", "series": ["A free film of monoclinic (P2₁/c) Hf0.5Zr0.5O2 with (001) faces, at its crystal's own lattice, bare. What changes is the thickness.", "A free film of a compound in the phase monoclinic (P2₁/c) with (001) faces, 3 layers of cations thick, at its crystal's own lattice, bare. What changes is the compound.", "A free film of Hf0.5Zr0.5O2 with faces that come from the fluorite cube's {100}, 3 layers of cations thick, at its crystal's own lattice, bare. What changes is the phase and its face."], "method": "Plane-wave PAW DFT in VASP 6.6.1, with static nuclei and a 600 eV cutoff, on a neutral periodic film of Hf3Zr3O12 with 14 Å of vacuum and a dipole correction. It was cut from the crystal's r²SCAN+rVV10 structure (indexed on a cell of 5.109, 5.208 and 5.269 Å at 90.0°, 99.2° and 90.0°), with a face of 5.109 × 5.208 Å at 90.0°. Hf and Zr fill alternate planes, which cross the film. Energies are on a 2×2 k-mesh that is shifted off Γ. Levels are on a 2×2 one with Γ, which can miss a band's edge, and so are HSE06's energies, as differences from r²SCAN+rVV10's. One-shot HSE06 is HSE06's energy and levels on r²SCAN+rVV10's orbitals, without self-consistency. There is no vibrational energy, substrate or electrode. The learned potential PET-MAD, with an electrostatic term of ours, relaxed 324 arrangements of a face on 1 cut between the layers of cations, with the inside held, and then 20 whole films. It also relaxed 2 starts made from the forms that like films take at another thickness or strain, in a smaller cell or in a like compound, or from its own with Hf and Zr exchanged. With steps from PET-MAD, r²SCAN+rVV10 relaxed 5 structures, and this is the lowest that keeps the phase. The others ended +0.11, -0.93, -0.94 and -0.94 eV from it. One that only DFT keeps may have little or no barrier against leaving its phase. No larger cell was searched, and no other phase unless this film or a like one fell into it. Every atom was free, with no symmetry. The other functionals' values are single points on that structure and on its crystal's. By our own marks, a film keeps its phase if at most a twentieth of its middle layers' bonds break, as few are new, and as vectors they lie within 0.42 Å of the crystal's on average. A bond that moves by over 1.2 Å counts as broken.", "known_errors": ["r²SCAN+rVV10's bare surface energies, as means over Wulff shapes, against 17 measured on oxides, nearly all by calorimetry on powders: 28% off on average (our mark is 25%), and 7 are too large in size; the changes between them are 79% off (mark 50%), and 37 of 49 go the right way. This missed our marks. The measurements disagree too: monoclinic ZrO2 has 3.45 J/m² by its heat of solution (Radha et al., 2009), and 1.93 by that of adsorbing water (Drazin and Castro, 2015).", "r²SCAN+rVV10's shifts of the outer atoms, against 18 from diffraction on TiO2, Al2O3, MgO and ZnO: 64% off on average (our mark is 40%), and 12 are too large in size; 16 of 18 have the right sign. This missed our marks.", "The crystals' ionisation energies in HSE06, one-shot or self-consistent, against 9 from photoemission on oxides and GaN: 7% off on average (our mark is 10%), and 3 are too large in size; the changes between them are 71% off (mark 50%), and 24 of 27 go the right way. This missed our marks.", "A search with twice the effort, from another seed, found a lower form, by over 0.02 J/m², in 0 of 40 bare films that keep their phase. The largest gain was 0.00 J/m², or 0% of their mean surface energy.", "The records give the forms so found, but a film with no such start may have missed as much.", "In PBEsol, Quantum ESPRESSO's energies for each area differ from VASP's by 1.1% on average, in 82 of our bare films.", "On average over the 306 of our bare Hf0.5Zr0.5O2 films that had both, one-shot HSE06 differs from self-consistent HSE06 by 0.2% in the energy for each area, +0.05 eV (+0.6%) in the ionisation energy and +0.13 eV (+2.4%) in the gap."], "doubts": ["Some of these results are doubtful; see the notes after them."], "thickness_at_the_crystal's_density_nm": 0.78, "r²SCAN+rVV10_phase": "Of the 28 bonds that its middle has as cut, it has broken 0, and it has made 0 new. As vectors they lie 0.23 Å from the crystal's. The coordination there is 6.3. So it keeps its phase. It is only metastable, as another film that was found lies 0.94 eV a cell (156 meV per cation) lower in r²SCAN+rVV10, at the same lattice. Of the 28 bonds that that one's middle has as cut, it has broken 4, and it has made 0 new. As vectors they lie 0.60 Å from the crystal's. The coordination there is 5.6. So it has left its phase, as it was cut. Of the compound's crystals that we calculated, each turned and strained to fit, the nearest to its middle is tetragonal (P4₂/nmc), with the atoms a root-mean-square 0.28 Å off, and the next is non-polar orthorhombic (Pbcn), at 0.45 Å. That is no close fit.", "energies": {"about": "The film's energy over that of its crystal, for the area of its two faces, so it's their mean.", "surface_energy_J_per_m2": {"r²SCAN+rVV10": 2.103, "r²SCAN": 1.864, "PBEsol": 1.783, "LDA": 2.054, "one-shot HSE06": 1.738, "HSE06": 1.736, "spread_as_percent_of_the_main_value": 17}, "the_compound's_usual_phase": "monoclinic (P2₁/c)", "the_film's_energy_over_that_phase's_crystal_meV_per_cation": {"r²SCAN+rVV10": 1164.7, "r²SCAN": 1032.0, "PBEsol": 986.9, "LDA": 1137.1, "one-shot HSE06": 962.1, "HSE06": 960.9}, "its_own_crystal's_part_of_that_meV_per_cation": {"r²SCAN+rVV10": 0.4, "r²SCAN": 0.3, "PBEsol": 0.1, "LDA": 0.3, "one-shot HSE06": 0.1, "HSE06": 0.1}}, "r²SCAN+rVV10_stress": {"about": "The film's stress beyond its crystal's, as the mean of its two faces. It's positive where a face would shrink, and x is along the cell's first axis.", "surface_stress_N_per_m": {"xx": 2.1, "yy": 2.16, "xy": 4.0}}, "levels_eV": {"the_top's_vacuum_over_the_bottom's": {"r²SCAN+rVV10": -0.29, "r²SCAN": -0.29, "PBEsol": -0.3, "LDA": -0.3, "HSE06": -0.28}, "about_the_edges": "Against the vacuum beside each face. The film's own edges are its last filled and first empty levels, wherever in the film they lie. The crystal's edges are those of the bulk, placed by the mean potential at the middle layers' cations, so they leave out surface states and confinement.", "the_film's_own_edges": {"r²SCAN+rVV10": {"top": {"ionisation_energy": 7.09, "electron_affinity": 3.09}, "bottom": {"ionisation_energy": 7.38, "electron_affinity": 3.37}, "gap": 4.0}, "one-shot HSE06": {"top": {"ionisation_energy": 7.85, "electron_affinity": 2.65}, "bottom": {"ionisation_energy": 8.14, "electron_affinity": 2.93}, "gap": 5.21}, "HSE06": {"top": {"ionisation_energy": 7.8, "electron_affinity": 2.72}, "bottom": {"ionisation_energy": 8.09, "electron_affinity": 3.0}, "gap": 5.08}}, "the_crystal's_edges": {"r²SCAN+rVV10": {"top": {"ionisation_energy": 7.46, "electron_affinity": 3.14}, "bottom": {"ionisation_energy": 7.74, "electron_affinity": 3.42}, "gap": 4.32}, "one-shot HSE06": {"top": {"ionisation_energy": 8.19, "electron_affinity": 2.69}, "bottom": {"ionisation_energy": 8.48, "electron_affinity": 2.97}, "gap": 5.51}, "HSE06": {"top": {"ionisation_energy": 8.18, "electron_affinity": 2.77}, "bottom": {"ionisation_energy": 8.47, "electron_affinity": 3.06}, "gap": 5.41}}}, "r²SCAN+rVV10_structure": {"about": "Coordinations are Hoppe's effective ones, with their weighted bond lengths. An anion's charge is Bader's, with its hydrogens'. A face's anions are those down to 1.2 Å under its outer layer of cations.", "space_group_within_0.05_A": "P1", "its_cut_leaves_two_like_faces": true, "the_crystal": {"coordination": 6.7, "bond_A": 2.134, "bader_charge_e": 2.66, "anions": ["4 O on 3 cations at 2.09 Å, -1.31 e", "4 O on 4 cations at 2.20 Å, -1.36 e"]}, "layers_of_cations_from_the_top": {"coordination": [5.0, 6.3, 4.9], "bond_A": [2.06, 2.124, 2.062], "bader_charge_e": [2.58, 2.66, 2.59]}, "spacings_between_them_A": [2.625, 2.648], "their_changes_from_the_crystal's_percent": [0.9, 1.8], "each_face's_anions_and_any_foreign_ones_inside": {"top": ["2 O on 2 cations at 1.98 Å, -1.23 e", "1 O on 3 cations at 2.15 Å, -1.35 e", "1 O on 4 cations at 2.22 Å, -1.37 e"], "bottom": ["2 O on 2 cations at 2.03 Å, -1.27 e", "1 O on 3 cations at 2.05 Å, -1.28 e", "1 O on 4 cations at 2.25 Å, -1.37 e"]}, "cell_A": [[5.109, 0.0, 0.0], [0.0, 5.208, 0.0], [0.0, 0.0, 21.4]], "fractional_positions": {"O": "0.6164 0.8683 0.6734; 0.4188 0.3903 0.6558; 0.0748 0.8353 0.6009; 0.7256 0.2654 0.5653; 0.6126 0.7554 0.5504; 0.2488 0.2021 0.5265; 0.1723 0.6874 0.4704; 0.7776 0.2264 0.4464; 0.7093 0.7399 0.4223; 0.3149 0.2951 0.4050; 0.2552 0.8025 0.3419; 0.7983 0.2845 0.3266", "Zr": "0.7649 0.5806 0.6310; 0.9417 0.9620 0.5091; 0.0230 0.5333 0.3791", "Hf": "0.4088 0.0642 0.6112; 0.4961 0.4595 0.4877; 0.5592 0.0434 0.3703"}}, "notes_on_the_results": {"doubts": ["Any faces with which it leaves its phase are passed over, so its faces needn't be those that it has at other thicknesses.", "No barrier towards the lower film was calculated, so this one may only rest on a shoulder on the way there."]}, "run_times": ["a crystal's r²SCAN+rVV10 relaxation in VASP, with steps from PET-MAD, 6 runs (12 to 24 atoms): 246 to 776 s each on 16 vCPUs (AMD EPYC, Intel Xeon).", "a search of the faces with the learned potential PET-MAD, 2 runs (18 atoms): 125 to 297 s each on 16 vCPUs (Intel Xeon).", "a film's r²SCAN+rVV10 relaxation in VASP, with steps from PET-MAD, 5 runs (18 atoms): 270 to 1,399 s each on 8 vCPUs (AMD EPYC, Intel Xeon).", "relaxations with the learned potential PET-MAD (18 atoms): 30 s on 8 vCPUs (AMD EPYC).", "a film's single points in VASP, in r²SCAN+rVV10, r²SCAN, PBEsol and the LDA, with Bader's charges by critic2 (18 atoms): 458 s on 8 vCPUs (AMD EPYC).", "a film's one-shot HSE06 single point in VASP, after one in r²SCAN+rVV10 (18 atoms): 112 s on 16 vCPUs (Intel Xeon).", "a film's HSE06 single point in VASP, after one in r²SCAN+rVV10 (18 atoms): 639 s on 16 vCPUs (AMD EPYC).", "a crystal's single points in VASP, in r²SCAN+rVV10, r²SCAN, PBEsol and the LDA, with Bader's charges by critic2 (12 atoms): 230 s on 8 vCPUs (AMD EPYC).", "a crystal's one-shot HSE06 single point in VASP, after one in r²SCAN+rVV10, 3 runs (12 atoms): 151 to 210 s each on 8 vCPUs (AMD EPYC).", "a crystal's HSE06 single point in VASP, after one in r²SCAN+rVV10 (12 atoms): 619 s on 16 vCPUs (Intel Xeon).", "a crystal's single points in VASP, in r²SCAN+rVV10, r²SCAN, PBEsol and the LDA, with Bader's charges by critic2, 2 runs (12 atoms): 261 to 322 s each on 16 vCPUs (AMD EPYC).", "a crystal's HSE06 single point in VASP, after one in r²SCAN+rVV10, 2 runs (12 atoms): 861 to 929 s each on 32 vCPUs (AMD EPYC)."]}